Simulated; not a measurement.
{"material": "ZrO2 with N on 3.12% of the anion sites and compensating vacancies on 1.56% of the O sites, as a (111) film at +2% biaxial strain", "wanted": "its permittivity, stiffness and piezoelectric constants", "series": ["Fluorite oxides with 2 N on anion sites and 1 anion vacancy, in a cell of 32 formula units, as a (111) film at +2% strain: the host changes", "ZrO2 with 2 N on anion sites and 1 anion vacancy, in a cell of 32 formula units, as a (111) film: the strain changes"], "method": "Plane-wave PAW DFT in our DFT code, at 0 K, in a neutral periodic cell of 32 formula units, Zr32O61N2, with a smooth cutoff centred at 570 eV (510 in HSE06). Structures were searched with the learned potential PET-MAD, and relaxed on the forces of r²SCAN+rVV10. Vacancies and guest anions are on the lowest sites that a search of each stress-free phase found. The search for the tetragonal phase leans against forms in which Hf and Zr lose their eighth bond, so such a form can lie lower. The film is a bulk cell with no surfaces, whose plane is held at this strain from the same composition's stress-free polar phase (positive is tensile). It can stretch and shear out of that plane. The other phases are clamped to that plane, each in the lowest of the orientations that fit it best. One that wasn't found may last in an orientation that fits less well. Values in r²SCAN, PBEsol and LDA are each relaxed again in that functional, on its own lattice. Gaps are between the last filled and the first empty level on four k-points that include Γ, after a search for lower electronic states, and HSE06's are on the r²SCAN+rVV10 structures. Optical permittivities and Born charges are by perturbation theory, on k-points that our DFT code refines. The ions' harmonic response, the stiffness and the Berry phases are by finite differences on the k-point (¼, ¼, ¼).", "definitions": "Permittivities are relative and at fixed strain, stiffnesses are at fixed field, and piezoelectric constants are the proper ones. All are those of one domain, with no part from moving walls, hopping defects or a change of phase. Axes 1, 2 and 3 are x, y and z, which lie along or near each cell's a, b and c. In the polar phase a is the long axis, and c points along the polarisation as counted from the fluorite structure. The tetragonal phase has a cell like the fluorite's, and its fourfold axis is that of its largest shift, which is usually a. d33f is along the normal of the film, with the plane across it clamped. A mean is a third of the trace. Stiffnesses are the slopes of the stress in the strained state, and C13 is that of σ3. The effective polar frequency is that at which one vibration with all the Born charges' strength would give the ions' part of the permittivity. The shifts are means along axis 3, for a field or a strain along it, and linearity is tested only there. Coordinations are Hoppe's effective ones.", "known_errors": ["Mean errors of r²SCAN+rVV10 against measurements at room temperature, with marks that were set beforehand: monoclinic and polar fluorites' static permittivity, 17% on 4 values (mark 25%); bulk yttria-stabilised zirconia's static permittivity, 21% on 4 values (mark 20%) and 44% on 1 change with doping, which misses; doped tetragonal and cubic films' static permittivity, 41% on 6 values (mark 25%), which misses; yttria-stabilised zirconia's optical permittivity, 9% on 1 value (mark 10%).", "For HfO2 and its alloys alone, the sizes were off by these amounts: static permittivity −31 to +145% (8 values).", "For ZrO2 and its alloys alone, the sizes were off by these amounts: static permittivity −11 to +27% (6 values); optical permittivity +9% (1 value).", "Laboratories differ by up to about half on these permittivities. Stiffnesses, piezoelectric constants, strained films and uncompensated vacancies weren't checked against measurements.", "Against denser k-meshes, in one or two doped cells, the semilocal permittivities, stiffnesses and e33 moved by 0.2% at most, and the shears' e by under 2%, but the one k-point splits tetragonal HfO2's two equal principal values by up to 6%.", "In 16 polar cells VASP, along our DFT code's patterns of shifts, differed on average by 2.9% in the ions' part of ε33, 3.7% in e33 and 0.6% in C33.", "In 3 doped hafnias, the standard deviation between two or three quasi-random arrangements was 0 to 2% in the monoclinic phase's mean static permittivity, 1 to 5% in the polar one's, 18 to 39% in the tetragonal one's and 7 to 43% in e33.", "In 5 doped zirconias, the standard deviation between two or three quasi-random arrangements was 0 to 1% in the monoclinic phase's mean static permittivity, 1 to 10% in the polar one's, 2 to 7% in the tetragonal one's and 3 to 32% in e33."], "doubts": ["Some of these results are doubtful; see the notes after them."], "phases": {"polar orthorhombic (Pca2₁)": {"mean_static_permittivity": {"r²SCAN+rVV10": 27.5, "r²SCAN": 28.5, "PBEsol": 28.9, "LDA": 26.9}, "static_permittivity_normal_to_the_film": {"r²SCAN+rVV10": 27.1, "r²SCAN": 27.9, "PBEsol": 28.3, "LDA": 26.7}, "static_permittivity_11_22_33": {"r²SCAN+rVV10": [22.6, 28.9, 31.0], "r²SCAN": [23.0, 30.3, 32.1], "PBEsol": [24.0, 31.0, 31.7], "LDA": [22.7, 28.6, 29.5]}, "mean_optical_permittivity": {"r²SCAN+rVV10": 5.13, "r²SCAN": 5.11, "PBEsol": 5.61, "LDA": 5.59}, "e33_C_per_m2": {"r²SCAN+rVV10": -1.19, "r²SCAN": -1.12, "PBEsol": -1.14, "LDA": -1.23}, "e31_C_per_m2": {"r²SCAN+rVV10": -2.0, "r²SCAN": -2.43, "PBEsol": -1.88, "LDA": -1.25}, "e32_C_per_m2": {"r²SCAN+rVV10": -1.79, "r²SCAN": -1.85, "PBEsol": -1.69, "LDA": -1.53}, "e15_C_per_m2": {"r²SCAN+rVV10": -0.28, "r²SCAN": -0.36, "PBEsol": -0.29, "LDA": -0.16}, "e24_C_per_m2": {"r²SCAN+rVV10": 0.77, "r²SCAN": 0.76, "PBEsol": 0.81, "LDA": 0.84}, "d33f_pm_per_V": {"r²SCAN+rVV10": 0.22, "r²SCAN": 0.02, "PBEsol": 0.37, "LDA": 0.99}, "C11_C22_C33_GPa": {"r²SCAN+rVV10": [308, 370, 377], "r²SCAN": [278, 365, 375], "PBEsol": [302, 357, 363], "LDA": [343, 379, 381]}, "C23_C13_C12_GPa": {"r²SCAN+rVV10": [118, 87, 111], "r²SCAN": [116, 75, 97], "PBEsol": [117, 89, 111], "LDA": [127, 108, 134]}, "C44_C55_C66_GPa": {"r²SCAN+rVV10": [75, 66, 98], "r²SCAN": [73, 59, 92], "PBEsol": [70, 63, 94], "LDA": [74, 72, 103]}, "gap_eV": {"r²SCAN+rVV10": 3.64, "r²SCAN": 3.69, "PBEsol": 3.27, "LDA": 3.25, "HSE06": 4.58}, "lattice_constants_A": {"r²SCAN+rVV10": [5.311, 5.11, 5.126], "r²SCAN": [5.328, 5.121, 5.139], "PBEsol": [5.295, 5.1, 5.112], "LDA": [5.249, 5.065, 5.073]}, "what_explains_them_in_r²SCAN+rVV10": {"angles_deg": [91.5, 91.5, 91.3], "volume_per_cation_site_A3": 34.75, "density_g_per_cm3": 5.858, "by_element": {"Zr": {"coordination": 6.5, "bond_A": 2.155, "bader_charge_e": 2.67, "mean_born_charge_e": 5.33, "shift_against_O_pm_per_MV_per_cm": 1.11, "shift_against_O_pm_per_percent_of_strain": -0.97}, "O": {"coordination": 3.3, "bond_A": 2.155, "bader_charge_e": -1.35, "mean_born_charge_e": -2.69}, "N": {"coordination": 3.7, "bond_A": 2.151, "bader_charge_e": -1.69, "mean_born_charge_e": -3.16, "shift_against_O_pm_per_MV_per_cm": 0.55, "shift_against_O_pm_per_percent_of_strain": -0.62}}, "mean_stress_in_the_plane_GPa": 6.2, "anions'_mean_polar_shift_A": 0.251, "vacancies'_and_guest_anions'_sites": [{"what": "N", "bonded_sites": ["Zr", "Zr", "Zr", "Zr"], "nearest_vacancy_A": 4.2}, {"what": "N", "bonded_sites": ["Zr", "Zr", "Zr", "Zr"], "nearest_vacancy_A": 2.5}, {"what": "anion vacancy", "bonded_sites": ["Zr", "Zr", "Zr"]}], "effective_polar_frequency_per_cm": 286, "ions'_part_of_the_permittivity_33": {"linear": 25.9, "between fields of ±1 MV/cm": 25.9}, "with_the_ions_clamped": {"e33_C_per_m2": 0.61, "C33_GPa": 412}, "ions'_part_of_e33_C_per_m2": {"linear": -1.8, "between strains of ±0.5%": -1.8}}}, "tetragonal (P4₂/nmc)": {"orientation": "It has its fourfold axis at about 55° to the film's normal.", "mean_static_permittivity": {"r²SCAN+rVV10": 69.8, "r²SCAN": 33.4, "PBEsol": 39.4, "LDA": 36.1}, "static_permittivity_normal_to_the_film": {"r²SCAN+rVV10": 30.0, "r²SCAN": 29.1, "PBEsol": 31.1, "LDA": 27.7}, "static_permittivity's_principal_values": {"r²SCAN+rVV10": [19.6, 37.2, 152.6], "r²SCAN": [19.7, 34.8, 45.7], "PBEsol": [20.8, 39.2, 58.2], "LDA": [21.7, 34.4, 52.3]}, "mean_optical_permittivity": {"r²SCAN+rVV10": 5.14, "r²SCAN": 5.08, "PBEsol": 5.6, "LDA": 5.62}, "gap_eV": {"r²SCAN+rVV10": 3.99, "r²SCAN": 4.04, "PBEsol": 3.57, "LDA": 3.59, "HSE06": 4.99}, "lattice_constants_A": {"r²SCAN+rVV10": [5.232, 5.134, 5.122], "r²SCAN": [5.26, 5.152, 5.124], "PBEsol": [5.21, 5.13, 5.105], "LDA": [5.156, 5.084, 5.076]}, "share_of_Hf_and_Zr_with_eight_bonds_of_those_that_vacancies_allow": {"r²SCAN+rVV10": 0.61, "r²SCAN": 0.36, "PBEsol": 0.5, "LDA": 0.54}, "what_explains_them_in_r²SCAN+rVV10": {"angles_deg": [91.3, 92.5, 91.9], "volume_per_cation_site_A3": 34.33, "density_g_per_cm3": 5.931, "by_element": {"Zr": {"coordination": 6.4, "bond_A": 2.15, "bader_charge_e": 2.68, "mean_born_charge_e": 5.36, "shift_against_O_pm_per_MV_per_cm": 3.22}, "O": {"coordination": 3.3, "bond_A": 2.151, "bader_charge_e": -1.35, "mean_born_charge_e": -2.7}, "N": {"coordination": 3.9, "bond_A": 2.184, "bader_charge_e": -1.75, "mean_born_charge_e": -3.33, "shift_against_O_pm_per_MV_per_cm": -0.01}}, "mean_stress_in_the_plane_GPa": 3.9, "anions'_mean_tetragonal_shift_along_a_b_c_A": [0.28, 0.0, 0.0], "vacancies'_and_guest_anions'_sites": [{"what": "N", "bonded_sites": ["Zr", "Zr", "Zr", "Zr"], "nearest_vacancy_A": 2.6}, {"what": "anion vacancy", "bonded_sites": ["Zr", "Zr", "Zr", "Zr"]}, {"what": "N", "bonded_sites": ["Zr", "Zr", "Zr", "Zr"], "nearest_vacancy_A": 2.6}], "effective_polar_frequency_per_cm": 169, "ions'_part_of_the_permittivity_33": {"linear": 79.6, "between fields of ±1 MV/cm": 74.3}}}, "monoclinic (P2₁/c)": {"orientation": "It has its long axis (when stress-free) at about 55° to the film's normal, its twofold axis at about 55° to the film's normal and the normal within its obtuse angle.", "mean_static_permittivity": {"r²SCAN+rVV10": 21.2, "r²SCAN": 21.6, "PBEsol": 22.0, "LDA": 20.7}, "static_permittivity_normal_to_the_film": {"r²SCAN+rVV10": 21.6, "r²SCAN": 22.0, "PBEsol": 22.4, "LDA": 21.0}, "static_permittivity's_principal_values": {"r²SCAN+rVV10": [18.4, 22.1, 23.0], "r²SCAN": [18.4, 22.7, 23.7], "PBEsol": [18.7, 23.3, 24.1], "LDA": [18.0, 21.7, 22.5]}, "mean_optical_permittivity": {"r²SCAN+rVV10": 5.11, "r²SCAN": 5.08, "PBEsol": 5.56, "LDA": 5.55}, "gap_eV": {"r²SCAN+rVV10": 3.63, "r²SCAN": 3.73, "PBEsol": 3.26, "LDA": 3.19, "HSE06": 4.61}, "lattice_constants_A": {"r²SCAN+rVV10": [5.144, 5.34, 4.985], "r²SCAN": [5.164, 5.348, 4.996], "PBEsol": [5.131, 5.331, 4.968], "LDA": [5.084, 5.297, 4.932]}, "what_explains_them_in_r²SCAN+rVV10": {"angles_deg": [90.4, 95.2, 90.6], "volume_per_cation_site_A3": 34.08, "density_g_per_cm3": 5.973, "by_element": {"Zr": {"coordination": 6.6, "bond_A": 2.139, "bader_charge_e": 2.66, "mean_born_charge_e": 5.28, "shift_against_O_pm_per_MV_per_cm": 0.61}, "N": {"coordination": 3.8, "bond_A": 2.127, "bader_charge_e": -1.68, "mean_born_charge_e": -3.21, "shift_against_O_pm_per_MV_per_cm": 0.15}, "O": {"coordination": 3.4, "bond_A": 2.137, "bader_charge_e": -1.34, "mean_born_charge_e": -2.67}}, "mean_stress_in_the_plane_GPa": -2.2, "vacancies'_and_guest_anions'_sites": [{"what": "N", "bonded_sites": ["Zr", "Zr", "Zr", "Zr"], "nearest_vacancy_A": 4.0}, {"what": "N", "bonded_sites": ["Zr", "Zr", "Zr", "Zr"], "nearest_vacancy_A": 2.5}, {"what": "anion vacancy", "bonded_sites": ["Zr", "Zr", "Zr"]}], "effective_polar_frequency_per_cm": 342, "ions'_part_of_the_permittivity_33": {"linear": 17.0, "between fields of ±1 MV/cm": 17.0}}}}, "changes": {"from": "ZrO2 with N on 3.12% of the anion sites and compensating vacancies on 1.56% of the O sites, as a (111) film at 0% biaxial strain", "the polar phase's static permittivity normal to the film": {"r²SCAN+rVV10": 1.6, "r²SCAN": 1.6, "PBEsol": 1.5, "LDA": 1.7, "methods_agree_on_the_sign": "yes"}, "the polar phase's e33, in C/m²": {"r²SCAN+rVV10": 0.11, "r²SCAN": 0.01, "PBEsol": 0.09, "LDA": 0.2, "methods_agree_on_the_sign": "too close to tell"}, "the polar phase's d33 with its plane clamped, in pm/V": {"r²SCAN+rVV10": 2.01, "r²SCAN": 2.0, "PBEsol": 2.0, "LDA": 2.28, "methods_agree_on_the_sign": "yes"}, "the tetragonal phase's static permittivity normal to the film, with its fourfold axis at about 55° to the film's normal": {"r²SCAN+rVV10": -13.1, "r²SCAN": -19.6, "PBEsol": -14.3, "LDA": -9.7, "methods_agree_on_the_sign": "yes"}}, "r²SCAN+rVV10_structure_of_the_polar_phase": {"cell_A": [[10.621, -0.113, -0.157], [-0.123, 10.218, -0.157], [-0.123, -0.113, 10.251]], "fractional_positions": {"Zr": "0.9859 0.9909 0.0007; 0.9744 0.9735 0.4883; 0.0140 0.7548 0.7483; 0.0119 0.7569 0.2492; 0.9828 0.4938 0.0058; 0.9885 0.4827 0.5032; 0.0071 0.2691 0.7617; 0.0158 0.2588 0.2484; 0.7683 0.9946 0.7529; 0.7672 0.9931 0.2511; 0.7354 0.7590 0.0013; 0.7363 0.7585 0.5020; 0.7640 0.4969 0.7501; 0.7674 0.4944 0.2542; 0.7351 0.2573 0.0030; 0.7364 0.2576 0.5027; 0.4843 0.9902 0.0011; 0.4847 0.9888 0.5007; 0.5125 0.7577 0.7506; 0.5146 0.7575 0.2472; 0.4830 0.4919 0.9968; 0.4892 0.4945 0.4988; 0.5146 0.2573 0.7488; 0.5165 0.2583 0.2475; 0.2633 0.9946 0.7520; 0.2648 0.9934 0.2520; 0.2347 0.7575 0.9987; 0.2347 0.7577 0.5001; 0.2595 0.4875 0.7423; 0.2658 0.4983 0.2480; 0.2365 0.2574 0.0000; 0.2509 0.2651 0.4923", "O": "0.8602 0.8609 0.8756; 0.8825 0.8575 0.6297; 0.8875 0.8610 0.1223; 0.9311 0.5956 0.8289; 0.8197 0.5939 0.5754; 0.9366 0.5890 0.3233; 0.8190 0.5964 0.0776; 0.8604 0.3620 0.8779; 0.8817 0.3620 0.6305; 0.8646 0.3571 0.3784; 0.8868 0.3603 0.1275; 0.9322 0.0959 0.8306; 0.8415 0.1041 0.5819; 0.9321 0.0996 0.3310; 0.8214 0.0964 0.0770; 0.6116 0.8938 0.8759; 0.6365 0.8973 0.6242; 0.6091 0.8922 0.3753; 0.6366 0.8925 0.1247; 0.6801 0.6596 0.8232; 0.5673 0.6604 0.5762; 0.6798 0.6551 0.3242; 0.5689 0.6583 0.0717; 0.6109 0.3926 0.8749; 0.6370 0.3931 0.6239; 0.6158 0.3920 0.3757; 0.6377 0.3928 0.1250; 0.6816 0.1586 0.8238; 0.5726 0.1556 0.5757; 0.6809 0.1562 0.3268; 0.5711 0.1567 0.0755; 0.3611 0.8598 0.8747; 0.3844 0.8599 0.6251; 0.3610 0.8609 0.3748; 0.3865 0.8609 0.1255; 0.4302 0.5937 0.8228; 0.3155 0.5901 0.5690; 0.4333 0.5972 0.3253; 0.3192 0.5957 0.0737; 0.3579 0.3582 0.8693; 0.3935 0.3628 0.6212; 0.3674 0.3638 0.3683; 0.3880 0.3600 0.1210; 0.4304 0.0961 0.8280; 0.3105 0.0970 0.5786; 0.4291 0.1001 0.3314; 0.3198 0.0963 0.0777; 0.1116 0.8898 0.8741; 0.1316 0.8965 0.6221; 0.1159 0.8913 0.3725; 0.1370 0.8939 0.1229; 0.1817 0.6555 0.8200; 0.0710 0.6543 0.5751; 0.1829 0.6600 0.3217; 0.0705 0.6591 0.0724; 0.1106 0.3969 0.8792; 0.1182 0.3960 0.3696; 0.1377 0.3925 0.1230; 0.1742 0.1547 0.8233; 0.1758 0.1531 0.3333; 0.0718 0.1581 0.0771", "N": "0.8631 0.8560 0.3745; 0.1294 0.3578 0.6206"}}, "notes_on_the_results": {"doubts": ["In every method the tetragonal cell has distorted with the cell's own period, and only 36 to 61% of the Hf and Zr that could have eight bonds keep them. That can halve its permittivity.", "The methods disagree widely on the tetragonal phase's mean static permittivity: from 33.4 to 69.8."]}, "run_times": ["one phase's search with PET-MAD, and its r²SCAN+rVV10 relaxations in our DFT code, 2 runs (95 atoms): 1,116 to 1,237 s each on 4 vCPUs (AMD EPYC).", "one phase's search with PET-MAD, and its r²SCAN+rVV10 relaxations in our DFT code, 4 runs (95 atoms): 667 to 2,315 s each on 8 vCPUs (AMD EPYC).", "one phase's r²SCAN+rVV10 relaxations in our DFT code as a clamped film, with starts and steps from PET-MAD, 3 runs (95 atoms): 137 to 725 s each on 8 vCPUs (AMD EPYC, Intel Xeon).", "r²SCAN+rVV10 relaxations and responses to fields and strains, for 3 phases, in our DFT code (95 atoms): 3,072 s on 16 vCPUs (Intel Xeon).", "the phases relaxed again in r²SCAN, in our DFT code, with steps from PET-MAD (95 atoms): 390 s on 8 vCPUs (Intel Xeon).", "r²SCAN relaxations and responses to fields and strains, for 3 phases, in our DFT code (95 atoms): 2,711 s on 16 vCPUs (Intel Xeon 6975P-C).", "the phases relaxed again in PBEsol, in our DFT code, with steps from PET-MAD (95 atoms): 173 s on 8 vCPUs (Intel Xeon).", "PBEsol relaxations and responses to fields and strains, for 3 phases, in our DFT code (95 atoms): 2,499 s on 16 vCPUs (AMD EPYC).", "the phases relaxed again in LDA, in our DFT code, with steps from PET-MAD (95 atoms): 217 s on 8 vCPUs (Intel Xeon).", "LDA relaxations and responses to fields and strains, for 3 phases, in our DFT code (95 atoms): 870 s on 16 vCPUs (AMD EPYC).", "HSE06 single points in our DFT code, with a search for lower electronic states (95 atoms): 25 s on one H100."]}